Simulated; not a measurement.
{"formula": "CsNa2Au3Sb2", "space_group": "R-3m", "property": "Bader charges", "method": {"name": "r²SCAN+rVV10, with Bader's analysis of the density", "program": "our DFT code", "known_error": "In our tests on over 100 crystals, our DFT code's and VASP's mean charges of an element differed by 0.01 e in the median, and by about 0.3 e at most, in perchlorates, where our DFT code's match a calculation with all the electrons."}, "notes": ["A Bader charge is not an oxidation state: in a salt it's usually smaller, and in an alloy it also counts how the atoms share the space.", "Our own script averages the atoms' charges, and gives any maximum of the density on a bond between two like atoms of a non-metal or metalloid to those atoms.", "The values leave out spin–orbit coupling.", "The remaining notes are on the crystal's structure and ground state.", "The ground state's two gaps alone don't show whether spin–orbit coupling has inverted the bands.", "Without spin–orbit coupling, a narrow gap in r²SCAN+rVV10 of a compound of Sb, Te, Hg or Tl can be too wide as well as too narrow.", "With spin–orbit coupling a gap in r²SCAN+rVV10 is usually too narrow, unless the bands are inverted, so it needn't be nearer the real one than the gap without."], "structure": {"cell": {"a": 5.943, "c": 21.795}, "sites": [["Cs", "3a", 0, 0, 0], ["Na", "6c", 0, 0, 0.4246], ["Au", "9d", 0.5, 0, 0.5], ["Sb", "6c", 0, 0, 0.2616]], "relaxed_in": "r²SCAN+rVV10", "starting_structure": "a calculated one, made by putting other elements into a structure from the Materials Project or the Crystallography Open Database and relaxing it with the learned potential PET-OMat"}, "values": {"mean_charges_e": {"Cs": 0.68, "Na": 0.84, "Au": -0.52, "Sb": -0.4}, "mean_basin_volumes_Å3": {"Cs": 35.7, "Na": 10.9, "Au": 28.3, "Sb": 39.9}}, "ground_state": {"method": "r²SCAN+rVV10", "program": "our DFT code", "energy_above_hull_meV_per_atom": 16, "magnetic_order": "none"}, "run_times": {"this_property": ["Our DFT code, r²SCAN+rVV10 single point with Bader charges (8 atoms, 196 k-points): 38 s on 4 vCPUs (Intel Xeon)."]}}